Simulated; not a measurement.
{"formula": "Ca2BiH", "space_group": "P4/nmm", "property": "phonon spectrum", "method": {"name": "harmonic phonons by finite displacements in r²SCAN", "program": "The DFT code for the forces and phonopy 4.13 for the interpolation, with our own scripts for the force constants and sums", "known_error": "In our tests of r²SCAN on insulators without moments, the highest optical frequency at Γ, without any longitudinal shift, was typically 1.3% from the measured one (91 crystals) and the entropy at 298 K 1.2% (62), with nine in ten within about 6 and 4%, but one soft polar mode was 30% too low."}, "notes": ["The force constants are from frozen waves at 7 distinct wavevectors, on a superlattice that is at least 13 Å across.", "The LO–TO splitting is from Born charges and ε∞ found by perturbation theory with r²SCAN.", "The optical frequencies at Γ are without the shift of the longitudinal modes.", "The sums over the modes are given whether or not the crystal survives to each temperature, and leave out anharmonicity and thermal expansion.", "An instability between the calculated wavevectors could be missed, as could a weak one to a uniform strain.", "The Debye temperature is that of a Debye spectrum with the same mean frequency, and can lie far from the usual one, which rests on the sound waves.", "The dispersion's lines are in the reciprocal axes of the conventional cell, and run from Γ up to the wave that doubles the primitive cell. A point with * is interpolated, which is least sure for the lowest branches, and can make a real mode imaginary. At ζ = 0 the longitudinal modes have their shift for that direction.", "The vibrations are calculated without spin–orbit coupling, which can shift them with such heavy atoms.", "The remaining notes are on the crystal's structure and ground state.", "Without spin–orbit coupling, the gap in r²SCAN of a compound of Pb, Bi or Po can be far wider than the real one, as it is in PbTe and Bi₂Te₃.", "With spin–orbit coupling a gap in r²SCAN is usually too narrow, so it needn't be nearer the real one than the gap without."], "values": {"has_imaginary_modes": false, "highest_frequency_cm-1": 1019, "optical_frequencies_at_gamma_cm-1": [53, 53, 88, 114, 114, 120, 132, 132, 143, 143, 143, 179, 221, 221, 229, 696, 696, 710, 710, 957, 968], "highest_longitudinal_frequency_at_gamma_cm-1": 1018, "frequencies_at_zone_boundary_cm-1": {"Z": [35, 35, 40, 40, 70, 76, 114, 114, 120, 131, 131, 144, 144, 151, 199, 221, 221, 223, 697, 697, 706, 706, 962, 1019], "A": [56, 56, 69, 69, 76, 76, 99, 99, 120, 120, 130, 130, 162, 162, 172, 172, 257, 257, 705, 705, 742, 742, 959, 959], "M": [60, 60, 68, 68, 72, 72, 99, 99, 110, 110, 148, 148, 155, 155, 176, 176, 259, 259, 703, 703, 756, 756, 948, 948], "X": [65, 65, 67, 67, 79, 79, 126, 126, 131, 131, 144, 144, 179, 179, 191, 191, 206, 206, 697, 697, 757, 757, 953, 953], "R": [67, 67, 67, 67, 83, 83, 118, 118, 125, 125, 166, 166, 175, 175, 179, 179, 209, 209, 698, 698, 765, 765, 960, 960]}, "dispersion_cm-1": {"(ζ, 0, 0)": {"ζ = 0": [0, 0, 0, 53, 53, 88, 114, 120, 120, 132, 143, 143, 143, 159, 179, 221, 221, 229, 696, 710, 710, 773, 957, 968], "ζ = 1/8*": [18, 25, 33, 55, 58, 86, 119, 121, 125, 131, 142, 143, 144, 159, 182, 218, 219, 227, 693, 709, 715, 772, 955, 967], "ζ = 1/4*": [37, 46, 59, 61, 68, 82, 122, 122, 134, 137, 139, 141, 144, 162, 188, 210, 212, 221, 690, 707, 729, 769, 953, 962], "ζ = 3/8*": [53, 61, 66, 74, 75, 76, 122, 126, 131, 137, 141, 145, 158, 175, 196, 197, 203, 214, 692, 703, 745, 765, 952, 957], "ζ = 1/2": [65, 65, 67, 67, 79, 79, 126, 126, 131, 131, 144, 144, 179, 179, 191, 191, 206, 206, 697, 697, 757, 757, 953, 953]}, "(ζ, ζ, 0)": {"ζ = 0": [0, 0, 0, 53, 53, 88, 114, 120, 120, 132, 143, 143, 143, 159, 179, 221, 221, 229, 696, 710, 710, 773, 957, 968], "ζ = 1/8*": [26, 26, 50, 57, 63, 85, 110, 120, 136, 138, 139, 143, 144, 157, 183, 208, 220, 229, 696, 712, 716, 766, 954, 965], "ζ = 1/4*": [45, 49, 63, 74, 75, 81, 105, 117, 127, 140, 143, 145, 145, 171, 177, 204, 205, 240, 698, 712, 731, 754, 950, 957], "ζ = 3/8*": [56, 65, 67, 70, 72, 76, 100, 112, 114, 123, 144, 148, 149, 152, 178, 186, 243, 253, 702, 707, 748, 753, 948, 951], "ζ = 1/2": [60, 60, 68, 68, 72, 72, 99, 99, 110, 110, 148, 148, 155, 155, 176, 176, 259, 259, 703, 703, 756, 756, 948, 948]}, "(0, 0, ζ)": {"ζ = 0": [0, 0, 0, 53, 53, 88, 114, 114, 120, 132, 132, 143, 143, 172, 179, 221, 221, 229, 696, 696, 710, 710, 957, 1018], "ζ = 1/8*": [10, 10, 22, 52, 52, 87, 114, 114, 120, 132, 132, 143, 143, 167, 184, 221, 221, 229, 696, 696, 710, 710, 957, 1019], "ζ = 1/4*": [20, 20, 42, 49, 49, 86, 114, 114, 120, 131, 131, 144, 144, 160, 191, 221, 221, 227, 696, 696, 708, 708, 959, 1019], "ζ = 3/8*": [29, 29, 44, 44, 59, 81, 114, 114, 120, 131, 131, 144, 144, 154, 197, 221, 221, 224, 697, 697, 707, 707, 961, 1019], "ζ = 1/2": [35, 35, 40, 40, 70, 76, 114, 114, 120, 131, 131, 144, 144, 151, 199, 221, 221, 223, 697, 697, 706, 706, 962, 1019]}}, "density_of_states": {"bin_width_cm-1": 100, "percent_of_modes": [25, 41, 9, 0, 0, 0, 3, 14, 0, 8, 0]}, "mean_frequency_cm-1": 297, "mean_frequency_by_element_cm-1": {"Ca": 158, "Bi": 72, "H": 799}, "debye_temperature_of_the_mean_frequency_K": 570, "widest_gap_cm-1": 431, "branch_groups": [{"branches": 6, "range_cm-1": [0, 88], "kinetic_energy_percent": {"Bi": 92}}, {"branches": 12, "range_cm-1": [99, 259], "kinetic_energy_percent": {"Ca": 96}}, {"branches": 4, "range_cm-1": [690, 773], "kinetic_energy_percent": {"H": 100}}, {"branches": 2, "range_cm-1": [948, 1019], "kinetic_energy_percent": {"H": 100}}], "zero_point_energy_meV_per_atom": 55.2, "vibrational_free_energy_meV_per_atom": {"50 K": 55, "100 K": 50, "200 K": 32, "298 K": 4, "600 K": -118, "1000 K": -336}, "vibrational_entropy_J_per_K_mol_atoms": {"50 K": 4.3, "100 K": 12.0, "200 K": 23.1, "298 K": 30.7, "600 K": 45.9, "1000 K": 58.1}, "isochoric_heat_capacity_J_per_K_mol_atoms": {"50 K": 7.8, "100 K": 14.0, "200 K": 18.0, "298 K": 20.1, "600 K": 23.1, "1000 K": 24.2}, "isochoric_specific_heat_at_298_K_J_per_g_K": 0.277, "mean_on_site_force_constant_N_per_m": {"Ca": 66, "Bi": 73, "H": 39}, "rms_displacement_along_one_axis_at_298_K_Å": {"Ca": 0.107, "Bi": 0.096, "H": 0.162}, "rms_displacement_along_one_axis_at_0_K_Å": {"Ca": 0.055, "Bi": 0.035, "H": 0.148}, "rms_displacement_by_axis_at_298_K_Å": {"Ca": {"c": 0.104, "perpendicular to c": 0.108}, "Bi": {"c": 0.091, "perpendicular to c": 0.098}, "H": {"c": 0.147, "perpendicular to c": 0.169}}}, "structure": {"origin_choice": 2, "cell": {"a": 4.656, "c": 8.762}, "sites": [["Ca", "2a", 0.75, 0.25, 0], ["Ca", "2c", 0.25, 0.25, 0.3477], ["Bi", "2c", 0.25, 0.25, 0.7204], ["H", "2c", 0.25, 0.25, 0.0848]], "relaxed_in": "r²SCAN", "starting_structure": "a calculated one, made by putting other elements into a structure from the Materials Project or the Crystallography Open Database and relaxing it with the learned potential PET-OMat"}, "ground_state": {"method": "r²SCAN", "program": "dft", "energy_above_hull_meV_per_atom": 0, "magnetic_order": "none"}, "notes_on_the_results": {"notes": ["The zone's boundary is listed only where a wave doubles the cell. The softest mode there has 77% of its kinetic energy on Bi and 23% on Ca, and moves the atoms mostly perpendicular to c."]}, "run_times": {"this_property": ["r²SCAN single point (8 atoms, 512 k-points): 27 s on 4 vCPUs (Intel Xeon).", "r²SCAN single point, 32 runs: from 21 s (8 atoms, 512 k-points) to 3.5 min (32 atoms, 128 k-points) on 16 vCPUs, summing to 41 min.", "r²SCAN DFPT permittivity and Born charges with their ground state (8 atoms, 72 k-points, further k-points of its own for the field's response): 67 s on 4 vCPUs (Intel Xeon).", "phonopy, phonon spectrum and thermal properties from given force constants (8 atoms): 2 s on 4 vCPUs (AMD EPYC).", "phonopy, phonon density of states from given force constants (8 atoms): 1 s on 4 vCPUs (AMD EPYC).", "phonopy, phonon dispersion from given force constants (8 atoms): 2 s on 4 vCPUs (AMD EPYC).", "Together these used 11 vCPU-hours."]}}